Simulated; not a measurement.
{"formula": "C13H19NO5", "space_group": "P2_1", "property": "spin–orbit splittings at the band edges", "method": {"name": "r²SCAN with spin–orbit coupling", "program": "dft", "known_error": "In our tests on 11 semiconductors with no atom heavier than tellurium, r²SCAN's split-off energies were typically 5% under the measured ones (in Carrier and Wei, arXiv:cond-mat/0403409), while its gaps are usually too narrow, and its spin splittings have had only one test against measurement (Sakano et al., arXiv:1205.3005)."}, "notes": ["The bands, and so the gap, were made self-consistent with spin–orbit coupling, with no atom moved.", "Coordinates of k are in the reciprocal axes of the conventional cell.", "The remaining notes are on the crystal's structure and ground state.", "In a crystal of molecules, the gap in r²SCAN+rVV10 was typically 35 to 45% narrower than by G₀W₀ in our tests."], "values": {"r²SCAN_gap_without_the_coupling_eV": 4.69, "r²SCAN_gap_with_the_coupling_eV": 4.68, "valence_top_at": "Γ", "conduction_bottom_at": "near k = (0.33, 0, −0.33)", "valence_spin_splitting_meV": 0, "valence_spin_splitting_coefficient_α_eV_Å": "under 0.05", "conduction_spin_splitting_meV": 1}, "structure": {"cell": {"a": 5.403, "b": 8.254, "c": 14.427, "beta": 95.42}, "sites": [["C", "2a", 0.0347, 0, 0.131], ["C", "2a", 0.0237, 0.3125, 0.6189], ["C", "2a", 0.0768, 0.8977, 0.0471], ["C", "2a", 0.0806, 0.7214, 0.3321], ["C", "2a", 0.0935, 0.5898, 0.6651], ["C", "2a", 0.113, 0.4671, 0.5856], ["C", "2a", 0.1533, 0.0842, 0.2891], ["C", "2a", 0.1275, 0.4137, 0.0319], ["C", "2a", 0.214, 0.6736, 0.2539], ["C", "2a", 0.2338, 0.8584, 0.6904], ["C", "2a", 0.3416, 0.8308, 0.2241], ["C", "2a", 0.3302, 0.2903, 0.0278], ["C", "2a", 0.408, 0.3602, 0.4918], ["H", "2a", -0.0042, 0.5087, 0.5235], ["H", "2a", 0.0528, 0.4013, 0.0991], ["H", "2a", 0.1038, 0.7709, 0.0658], ["H", "2a", 0.0837, 0.6279, 0.1972], ["H", "2a", 0.1307, 0.8715, 0.7518], ["H", "2a", 0.1789, 0.2051, 0.2606], ["H", "2a", 0.2176, 0.5325, 0.031], ["H", "2a", 0.2518, 0.9405, 0.0233], ["H", "2a", 0.2485, 0.5656, 0.718], ["H", "2a", 0.2366, 0.9746, 0.6546], ["H", "2a", 0.3075, 0.0594, 0.3415], ["H", "2a", 0.3094, 0.4038, 0.4266], ["H", "2a", 0.3551, 0.5803, 0.2702], ["H", "2a", 0.3445, 0.2367, 0.5048], ["H", "2a", 0.4309, 0.8099, 0.1605], ["H", "2a", 0.3818, 0.7092, 0.8976], ["H", "2a", 0.4236, 0.8208, 0.7142], ["H", "2a", 0.3926, 0.857, 0.5132], ["H", "2a", 0.4848, 0.8629, 0.2792], ["O", "2a", 0.1077, 0.6185, 0.8759], ["O", "2a", 0.1202, 0.7453, 0.6258], ["O", "2a", 0.3613, 0.2069, 0.9602], ["O", "2a", 0.3652, 0.4646, 0.5668], ["O", "2a", 0.4761, 0.2838, 0.1073], ["N", "2a", 0.1692, 0.9681, 0.2124]], "relaxed_in": "r²SCAN+rVV10", "starting_structure": "a measured one from the Crystallography Open Database"}, "ground_state": {"method": "r²SCAN+rVV10", "program": "dft", "energy_above_hull_meV_per_atom": 239, "magnetic_order": "none"}, "notes_on_the_results": {"notes": ["Without the coupling, neither edge is a threefold level that lies clear of the other bands, so no split-off energy is given.", "Spins at the valence edge: the band's two branches lie within 1 meV of each other. Near Γ they have no splitting that is linear in k, or one with a coefficient under 0.05 eV Å.", "Spins at the conduction edge: the band's two branches lie within 1 meV of each other. The edge is a valley away from the k-points at which time reversal makes them meet, so it has no linear coefficient.", "The remaining notes are on the crystal's structure and ground state.", "Its volume ends 6% smaller than in the measured structure from which it began. The calculation leaves out thermal and zero-point expansion."]}, "run_times": {"this_property": ["r²SCAN single point, 2 runs (76 atoms): 20 s (16 k-points) and 37 s (60 k-points) on 16 vCPUs (Intel Xeon).", "r²SCAN single point with band energies, 2 runs (76 atoms, 16 k-points): 17 s (bands at 26 k-points) and 80 s (bands at 67 k-points) on 16 vCPUs.", "r²SCAN+SOC single point with band energies (76 atoms, 16 k-points, with a search for the band edges over many further k-points): 2.0 min on 16 vCPUs (AMD EPYC).", "Together these used 73 vCPU-minutes."]}}